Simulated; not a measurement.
{"title": "HF breaking the Si–C back bond of (*CH₂)₂(*O)SiF, with H₂O as the proton's relay, on α-cristobalite SiO₂(101) with 4.9 single silanols per nm²", "sort": "cleavage of a back bond", "process": "chemical etching, by neutral molecules or atoms in a vacuum, with no ions, light or solvent", "equation": "(*CH₂)₂(*O)SiF + HF(g) + H₂O(g) → (*CH₂)(*O)SiF₂ + *CH₃ + H₂O(g)", "notation": "A star marks an atom that is bound to the rest of the solid, a dot a dangling bond, and (g) one molecule or atom in the gas.", "surface": "α-cristobalite SiO₂(101) with 4.9 single silanols per nm². CH₂ took the place of two of the O atoms that bind the reacting atom to the solid. On the reacting Si atom, F took the place of OH.", "molecules": ["HF, hydrogen fluoride", "H₂O, water"], "series": [{"series": "A molecule breaks one of a surface atom's bonds (the etchant: HF; the surface: α-cristobalite SiO₂(101) with 4.9 single silanols per nm²; the site: 1; the bond: to *CH₂ (a back bond); the atom's end groups: F; the atom's bonds to the solid: 3; the atom's replaced neighbours: 2 CH₂)", "what_changes": "the proton's relay", "here": "H₂O"}, {"series": "A molecule breaks one of a surface atom's bonds (the etchant: HF; the proton's relay: H₂O; the surface: α-cristobalite SiO₂(101) with 4.9 single silanols per nm²; the site: 1; the atom's end groups: F; the atom's bonds to the solid: 3; the atom's replaced neighbours: 2 CH₂; the kind of bond: one to the solid)", "what_changes": "the bond", "here": "to *CH₂ (a back bond)"}, {"series": "A molecule breaks one of a surface atom's bonds (the etchant: HF; the proton's relay: H₂O; the surface: α-cristobalite SiO₂(101) with 4.9 single silanols per nm²; the site: 1; the atom's end groups: F; the atom's bonds to the solid: 3; the kind of bond: one to the solid)", "what_changes": "the atom's replaced neighbours, and where an atom has unlike bonds the one that breaks", "here": "2 CH₂, bond to *CH₂ (a back bond)"}], "method": {"slab": "The slab was cut from the bulk crystal, with two sheets of tetrahedra. Its lowest layers are held at the bulk's places, and their cut bonds are capped with H. Its top was annealed with the learned potential PET-MAD-S 1.6, and r²SCAN+rVV10 then chose among several forms. For this record DFT relaxed all but the 40 held atoms of the slab's 115 (Si₃₂C₂H₁₉O₆₁F), in a periodic cell of 12.86 by 12.86 Å at 99° (1.63 nm²) that is 25 Å high.", "dft": "Plane-wave PAW DFT, with a cutoff of 570 eV (around which the plane waves fade out), the Γ point alone, Gaussian smearing of 0.01 eV and a dipole correction. Each gas is one molecule in a box, at the same cutoff. Structures were converged on r²SCAN+rVV10's own forces, to 0.03 eV/Å unless a doubt says otherwise, by our optimiser, in which a learned potential only chooses the next point. Each energy is then a single point with a search for lower electronic states, magnetic ones included. The values in HSE06-D3(BJ), rev-vdW-DF2, RPBE and ωB97M-V are such single points on r²SCAN+rVV10's structures, and not those methods' own minima or saddles. RPBE has no dispersion term, so can put a state that dispersion binds, as it does a large adsorbed molecule, far too high.", "search": "Paths were searched with the potential PET-MAD (PET-MAD-S 1.6, learned from r²SCAN without spin), with D3(BJ) added. From 2 choices of reacting atoms it relaxed 179 poses with the bonds half made, tried to climb from 26 of them to saddles, and drove the bonds from 16 other starts, and found 31 paths, repeats included. 3 of the lowest paths were then tried in DFT. The record gives one that runs downhill from the gas if there is one, and otherwise the lowest, preferring those without side reactions. Each saddle has a negative curvature in DFT, and was followed down on both sides. A lower path, or another reaction altogether, may exist. Any barrier between the gas and the path's start wasn't searched for in DFT. Beside those counts, a second search from 40 new starts, with another learned potential, offered DFT no further path. The lowest product was also sought by a second search, from new starts. Adsorbed forms were then sought again, by 236 relaxations on PET-MAD, this time also keeping those in which a proton passes to a base. DFT relaxed none of the new forms.", "clusters": "A value “on a cluster” is the slab's in ωB97M-V, plus the named method's less ωB97M-V's on C2H12F2O2Si2, which is cut from each structure around the reacting atoms, with H on its 5 cut bonds. A gas is its own cluster. Those runs are the DFT code's, all-electron and scalar-relativistic, with the functionals in x2c-TZVPPall with added diffuse functions, and with no counterpoise correction. CCSD(T) is on restricted Hartree–Fock orbitals, with a frozen core and frozen natural orbitals, in x2c-TZVPPall, and MP2 adds the step to x2c-QZVPPall with diffuse functions, without extrapolating. Whatever the cluster leaves out, such as most of a molecule's binding by dispersion, stays the hybrid's. As a test of the cut, the change from r²SCAN+rVV10 to ωB97M-V in the barrier differs by 0.03 eV between cluster and slab, or 2% of that value.", "zero_point_terms": "They are harmonic, from the vibrations of 15 atoms at and around the reacting bonds, with all the others held.", "warnings": "The optimiser's points go through the program's interface for dynamics, which can warn of a trajectory's energy whenever the search jumps to an unrelated structure. A real change of electronic state at a given structure shows against its single point, and is then listed as a doubt."}, "known_errors": ["Where 17 saddles from the same search were set against experiments, mostly for small molecules on silicon and metals, r²SCAN+rVV10's energy from the gas was off by 0.38 eV on average (70% of their mean size), and too low in 16. Against seven measured activation energies of eliminations from silanes, halodisilanes and germanes in the gas, r²SCAN+rVV10 with zero-point terms was off by 0.18 eV on average (8%), and missed our mark on the changes between like reactions (0.28 eV off, or about 100% of their mean size). On those molecules ωB97M-V (7%) and CCSD(T) (5%) met our marks. The highest step of one atom's removal didn't predict the measured activation energies of eight whole etches of Si and SiO₂, and missed our mark. Three of those, all by halogens or their atoms, had a stage for which no path to a stable product was found, and the other five were off by 0.8 eV on average (about 80%).", "In a random 44 steps with a whole barrier, a harder search from another seed moved that by a mean 0.04 eV (3%), and lowered no highest saddle by over 0.05 eV, but in two it found only a barrier 0.3 or 0.5 eV (5 or 48%) higher. Of eight with a partial or stray path, it lowered one by 1.05 eV (75% of those barriers' mean). Of 11 with no barrier, it gave a saddle in one. ", "Energies are electronic ones, extrapolated to no smearing, with no zero-point, thermal or entropy terms and no spin–orbit coupling. They hold for this slab and coverage, and the slab's size wasn't varied for this case.", "A lower adsorbed form may still lie nearby. "], "reacting_bonds": {"mechanism_searched": "The reacting Si atom gains F, and the C atom from which it parts gains H. The proton goes by way of H₂O, which takes it and gives up one of its own.", "site_and_mechanism": "by a relay", "bonds_to_form": ["Si81–F116", "O118–H117", "C85–H119"], "bonds_to_break": ["F116–H117", "O118–H119", "Si81–C85"]}, "outcome": "One saddle was found on the path.", "values": [{"quantity": "barrier", "definition": "The energy of the saddle less that of the adsorbed complex. The path itself starts 0.38 eV above the latter, and no barrier between those two was calculated.", "eV": {"r²SCAN+rVV10": 2.09, "CCSD(T) on a cluster": 2.42, "HSE06-D3(BJ)": 2.31, "rev-vdW-DF2": 2.19, "RPBE": 2.55, "ωB97M-V": 2.27}, "agreement": "The slab's 4 methods with dispersion span 0.22 eV, or 11% of r²SCAN+rVV10's value.", "zero_point_term_to_add_eV": {"r²SCAN+rVV10": -0.1}}, {"quantity": "saddle's energy from the gas", "definition": "The energy of the saddle less that of the reactants apart. It's negative where the saddle lies below the gas's level.", "eV": {"r²SCAN+rVV10": 0.73, "CCSD(T) on a cluster": 1.23, "HSE06-D3(BJ)": 1.03, "rev-vdW-DF2": 0.91, "RPBE": 1.77, "ωB97M-V": 1.05}, "agreement": "The slab's 4 methods with dispersion agree on the sign, and span 0.32 eV, or 44% of r²SCAN+rVV10's value. RPBE, without dispersion, has the same sign as r²SCAN+rVV10.", "zero_point_term_to_add_eV": {"r²SCAN+rVV10": 0.09}}, {"quantity": "reverse barrier", "definition": "The energy of the saddle less that of the path's end.", "eV": {"r²SCAN+rVV10": 2.36, "CCSD(T) on a cluster": 2.7, "HSE06-D3(BJ)": 2.38, "rev-vdW-DF2": 2.23, "RPBE": 2.25, "ωB97M-V": 2.51}, "agreement": "The slab's 4 methods with dispersion span 0.28 eV, or 12% of r²SCAN+rVV10's value.", "zero_point_term_to_add_eV": {"r²SCAN+rVV10": -0.15}}, {"quantity": "adsorption energy", "definition": "The energy of the adsorbed complex less that of the reactants apart. It's negative where the gas binds, before it reacts. Only places near the reacting sites were searched.", "eV": {"r²SCAN+rVV10": -1.36, "CCSD(T) on a cluster": -1.18, "HSE06-D3(BJ)": -1.29, "rev-vdW-DF2": -1.28, "RPBE": -0.78, "ωB97M-V": -1.22}, "agreement": "The slab's 4 methods with dispersion agree on the sign, and span 0.14 eV, or 10% of r²SCAN+rVV10's value. RPBE, without dispersion, has the same sign as r²SCAN+rVV10.", "zero_point_term_to_add_eV": {"r²SCAN+rVV10": 0.19}}, {"quantity": "reaction energy", "definition": "The energy of the products apart less that of the reactants apart. It's negative where the step releases energy. The surface after was relaxed from this path's end, and may not be in its lowest form.", "eV": {"r²SCAN+rVV10": -1.07, "CCSD(T) on a cluster": -1.0, "HSE06-D3(BJ)": -0.83, "rev-vdW-DF2": -0.81, "RPBE": -0.26, "ωB97M-V": -0.98}, "agreement": "The slab's 4 methods with dispersion agree on the sign, and span 0.26 eV, or 24% of r²SCAN+rVV10's value. RPBE, without dispersion, has the same sign as r²SCAN+rVV10.", "zero_point_term_to_add_eV": {"r²SCAN+rVV10": 0.12}}, {"quantity": "reaction energy before anything leaves", "definition": "The energy of the path's end less that of the reactants apart.", "eV": {"r²SCAN+rVV10": -1.62, "CCSD(T) on a cluster": -1.47, "HSE06-D3(BJ)": -1.36, "rev-vdW-DF2": -1.32, "RPBE": -0.47, "ωB97M-V": -1.46}, "agreement": "The slab's 4 methods with dispersion agree on the sign, and span 0.30 eV, or 19% of r²SCAN+rVV10's value. RPBE, without dispersion, has the same sign as r²SCAN+rVV10.", "zero_point_term_to_add_eV": {"r²SCAN+rVV10": 0.24}}, {"quantity": "desorption energy of what leaves", "definition": "The energy of the products apart less that of the path's end. It includes the surface's relaxation afterwards, and no barrier to it was searched for.", "eV": {"r²SCAN+rVV10": 0.55, "CCSD(T) on a cluster": 0.47, "HSE06-D3(BJ)": 0.52, "rev-vdW-DF2": 0.51, "RPBE": 0.22, "ωB97M-V": 0.48}, "agreement": "The slab's 4 methods with dispersion agree on the sign, and span 0.07 eV, or 13% of r²SCAN+rVV10's value. RPBE, without dispersion, has the same sign as r²SCAN+rVV10.", "zero_point_term_to_add_eV": {"r²SCAN+rVV10": -0.12}}], "rate_constants": {"about": "log₁₀ of rates in s⁻¹ over one saddle at one site, by harmonic transition-state theory. Each takes its method's energies, and r²SCAN+rVV10's quantum vibrations of the atoms that the zero-point terms cover, with those under 50 cm⁻¹ raised to that. The spread is that of the methods with dispersion. It isn't the whole error, since tunnelling, other paths, anharmonic motion and the other atoms' entropy are left out. None is given where a barrier is too low for the theory, or from a molecule that the method binds by under 3kT. They haven't been checked against measurements, and aren't rates of growth or etching.", "tables": [{"of": "From the adsorbed complex over the saddle. The molecule can desorb instead, so this doesn't rank gases by how readily they react.", "rates": [{"celsius": 25, "log10_per_second": {"r²SCAN+rVV10": -21.7, "CCSD(T) on a cluster": -27.2, "HSE06-D3(BJ)": -25.5, "rev-vdW-DF2": -23.4, "RPBE": -29.5, "ωB97M-V": -24.8}, "spread_in_decades": 5.5}, {"celsius": 250, "log10_per_second": {"r²SCAN+rVV10": -7.3, "CCSD(T) on a cluster": -10.4, "HSE06-D3(BJ)": -9.5, "rev-vdW-DF2": -8.3, "RPBE": -11.8, "ωB97M-V": -9.0}, "spread_in_decades": 3.1}, {"celsius": 600, "log10_per_second": {"r²SCAN+rVV10": 0.4, "CCSD(T) on a cluster": -1.5, "HSE06-D3(BJ)": -0.9, "rev-vdW-DF2": -0.2, "RPBE": -2.3, "ωB97M-V": -0.6}, "spread_in_decades": 1.9}]}, {"of": "Backwards from the path's end over the saddle. The molecule can desorb instead, so this doesn't rank gases by how readily they react.", "rates": [{"celsius": 25, "log10_per_second": {"r²SCAN+rVV10": -24.8, "CCSD(T) on a cluster": -30.8, "HSE06-D3(BJ)": -25.3, "rev-vdW-DF2": -22.7, "RPBE": -23.0, "ωB97M-V": -27.5}, "spread_in_decades": 8.1}, {"celsius": 250, "log10_per_second": {"r²SCAN+rVV10": -8.9, "CCSD(T) on a cluster": -12.2, "HSE06-D3(BJ)": -9.1, "rev-vdW-DF2": -7.6, "RPBE": null, "ωB97M-V": -10.4}, "spread_in_decades": 4.6}, {"celsius": 600, "log10_per_second": {"r²SCAN+rVV10": -0.3, "CCSD(T) on a cluster": -2.3, "HSE06-D3(BJ)": -0.5, "rev-vdW-DF2": 0.4, "RPBE": null, "ωB97M-V": -1.2}, "spread_in_decades": 2.7}]}]}, "notes": ["A separate search over sites and conformers found no product of this equation alone that lies more than 0.05 eV below this path's."], "states": {"about": "All of these are r²SCAN+rVV10's, unless a key names another method. An atom's number is its place in the cell, and a bonded neighbour is any atom within about 1.3 times the sum of the covalent radii, which at a saddle can be a mere contact. Energies count from the surface before the step, with any arriving gas far away. An imaginary wavenumber is from DFT's curvature along a direction that the optimiser's model gave, so its size is a lower limit. Stiff vibrations are the harmonic ones above 1300 cm⁻¹, of the atoms around the reacting bonds alone. A slab's gap and edges are those of the whole thin slab at its k-points, surface states and underside included, so they aren't the material's own. Where a molecule has no bound empty level, its LUMO is a state of its box. The dipole is the whole cell's, and is positive where its positive end is on top.", "in_order": [{"state": "the surface before the step", "is": "a minimum", "lengths_Å": {"Si81–C85": 1.84}, "stiff_vibrations_per_cm": [1378, 1391, 3024, 3028, 3079, 3084], "bonded_neighbours_Å": {"Si81": "F115 1.60, O57 1.63, C78 1.83, C85 1.84", "C85": "H112 1.09, H111 1.10, Si81 1.84, Si61 1.85"}, "bader_charges_e": {"Si81": 3.18, "C85": -1.54}, "gap_eV": {"r²SCAN+rVV10": 6.31, "HSE06-D3(BJ)": 7.14}, "band_edges_from_the_vacuum_eV": {"r²SCAN+rVV10": {"highest_filled": -7.69, "lowest_empty": -1.39}, "HSE06-D3(BJ)": {"highest_filled": -8.39, "lowest_empty": -1.24}}, "dipole_e_Å": 0.1, "angles_deg": {"Si81–C85–Si61": 121}}, {"state": "the first arriving gas", "is": "a molecule of HF", "lengths_Å": {"F116–H117": 0.92}, "stiff_vibrations_per_cm": [4095], "bonded_neighbours_Å": {"F116": "H117 0.92", "H117": "F116 0.92"}, "bader_charges_e": {"F116": -0.72, "H117": 0.72}, "homo_lumo_gap_eV": {"r²SCAN+rVV10": 9.73, "HSE06-D3(BJ)": 10.74}}, {"state": "the second arriving gas", "is": "a molecule of H₂O", "lengths_Å": {"O118–H119": 0.96}, "stiff_vibrations_per_cm": [1643, 3811, 3912], "bonded_neighbours_Å": {"O118": "H119 0.96, H120 0.96", "H119": "O118 0.96"}, "bader_charges_e": {"O118": -1.14, "H119": 0.57}, "homo_lumo_gap_eV": {"r²SCAN+rVV10": 7.22, "HSE06-D3(BJ)": 7.97}}, {"state": "the adsorbed complex", "is": "a minimum off the path, the lowest that was found with the gas whole, which may lie at another site", "energy_eV": -1.36, "lengths_Å": {"O118–H117": 1.45, "F116–H117": 0.99, "O118–H119": 0.98, "F116–H102": 1.62, "H119–O97": 1.85}, "bonded_neighbours_Å": {"O97": "H101 0.96, Si73 1.63", "H102": "O98 0.99", "F116": "H117 0.99", "H117": "F116 0.99", "O118": "H120 0.97, H119 0.98", "H119": "O118 0.98"}, "bader_charges_e": {"O97": -1.45, "H102": 0.67, "F116": -0.78, "H117": 0.73, "O118": -1.2, "H119": 0.64, "sum over the atoms from the gas": 0.0}, "gap_eV": {"r²SCAN+rVV10": 6.24, "HSE06-D3(BJ)": 7.12}, "dipole_e_Å": -0.24}, {"state": "the path's start", "is": "a minimum", "energy_eV": -0.98, "lengths_Å": {"Si81–F116": 3.95, "O118–H117": 1.5, "C85–H119": 5.34, "F116–H117": 0.98, "O118–H119": 0.96, "Si81–C85": 1.84}}, {"state": "the saddle", "is": "a saddle", "energy_eV": 0.73, "lengths_Å": {"Si81–F116": 1.68, "O118–H117": 0.97, "C85–H119": 1.34, "F116–H117": 2.25, "O118–H119": 1.31, "Si81–C85": 2.05}, "angles_deg": {"H117–F116–Si81": 93, "C85–Si81–F116": 84, "F116–H117–O118": 105, "H119–O118–H117": 107, "O118–H119–C85": 168, "Si81–C85–H119": 74}, "imaginary_wavenumber_per_cm": 760, "bonded_neighbours_Å": {"Si81": "F116 1.68, F115 1.70, O57 1.70, C78 1.84, C85 2.05", "C85": "H112 1.10, H111 1.10, H119 1.34, Si61 1.88, Si81 2.05", "F116": "Si81 1.68", "H117": "O118 0.97", "O118": "H117 0.97, H120 0.99", "H119": "C85 1.34"}, "bader_charges_e": {"Si81": 3.21, "C85": -1.39, "F116": -0.88, "H117": 0.64, "O118": -1.18, "H119": 0.49}, "gap_eV": {"r²SCAN+rVV10": 6.13, "HSE06-D3(BJ)": 7.01}, "dipole_e_Å": 0.16}, {"state": "the path's end", "is": "a minimum", "energy_eV": -1.62, "lengths_Å": {"Si81–F116": 1.59, "O118–H117": 0.96, "C85–H119": 1.09, "F116–H117": 2.07, "O118–H119": 5.5, "Si81–C85": 3.42}, "bonded_neighbours_Å": {"Si81": "F115 1.58, F116 1.59, O57 1.60, C78 1.82", "C85": "H112 1.08, H119 1.09, H111 1.10, Si61 1.83", "F116": "Si81 1.59", "H117": "O118 0.96", "O118": "H117 0.96, H120 0.97", "H119": "C85 1.09"}, "bader_charges_e": {"Si81": 3.27, "C85": -0.8, "F116": -0.88, "H117": 0.6, "O118": -1.2, "H119": 0.02}, "gap_eV": {"r²SCAN+rVV10": 6.4, "HSE06-D3(BJ)": 7.49}, "dipole_e_Å": 0.0}, {"state": "the surface after the step", "is": "a minimum", "lengths_Å": {"Si81–F116": 1.58, "C85–H119": 1.09, "Si81–C85": 3.52}, "stiff_vibrations_per_cm": [1380, 1458, 1471, 3027, 3040, 3095, 3129, 3203], "bonded_neighbours_Å": {"Si81": "F116 1.58, F115 1.59, O57 1.61, C78 1.83", "C85": "H112 1.08, H119 1.09, H111 1.10, Si61 1.83", "F116": "Si81 1.58", "H119": "C85 1.09"}, "bader_charges_e": {"Si81": 3.27, "C85": -0.82, "F116": -0.87, "H119": 0.02}, "gap_eV": {"r²SCAN+rVV10": 6.53, "HSE06-D3(BJ)": 7.48}, "band_edges_from_the_vacuum_eV": {"r²SCAN+rVV10": {"highest_filled": -7.9, "lowest_empty": -1.38}, "HSE06-D3(BJ)": {"highest_filled": -8.71, "lowest_empty": -1.23}}, "dipole_e_Å": 0.11}, {"state": "the leaving gas", "is": "a molecule of H₂O", "lengths_Å": {"O118–H117": 0.96}, "stiff_vibrations_per_cm": [1642, 3811, 3913], "bonded_neighbours_Å": {"H117": "O118 0.96", "O118": "H117 0.96, H120 0.96"}, "bader_charges_e": {"H117": 0.57, "O118": -1.14}, "homo_lumo_gap_eV": {"r²SCAN+rVV10": 7.22, "HSE06-D3(BJ)": 7.97}}]}, "structures": {"about": "Positions in Å of the reacting groups and the atoms that hold them, with the vacuum along +z. The minima and saddles are r²SCAN+rVV10's. The slab is periodic in its plane, so two bonded atoms may be printed a cell apart.", "the path's start": "O57 5.28 11.08 11.66; Si61 7.47 14.04 11.88; C78 3.78 13.39 12.54; Si81 5.09 12.16 12.86; C85 6.65 13.06 13.23; H111 6.43 13.75 14.05; H112 7.41 12.36 13.59; F115 4.58 11.33 14.14; F116 6.08 9.54 15.65; H117 6.93 9.39 16.11; O118 8.30 9.12 16.67; H119 8.77 9.90 16.97; H120 8.71 8.85 15.83", "the saddle": "O57 5.48 11.13 11.80; Si61 7.53 13.92 11.83; C78 4.10 13.41 12.53; Si81 5.20 12.09 13.18; C85 7.19 12.60 13.12; H111 7.65 13.17 13.94; H112 7.93 11.92 12.68; F115 4.27 10.82 13.82; F116 5.28 12.63 14.76; H117 6.35 10.78 15.48; O118 7.20 10.78 15.02; H119 7.09 11.61 14.01; H120 7.48 9.86 14.82", "the path's end": "O57 5.20 10.81 11.79; Si61 7.67 14.31 11.76; C78 3.88 13.10 12.64; Si81 4.61 11.50 13.11; C85 7.08 13.85 13.43; H111 7.79 14.37 14.07; H112 7.20 12.79 13.63; F115 3.51 10.61 13.83; F116 5.68 11.53 14.29; H117 6.26 9.95 15.48; O118 6.43 9.01 15.61; H119 6.08 14.17 13.73; H120 7.33 8.87 15.28"}, "run_times": ["relaxations with the learned potential PET-MAD and D3(BJ) (115 atoms): 60 s on 8 vCPUs (AMD EPYC).", "r²SCAN+rVV10 relaxation, with the learned potential PET-MAD choosing the steps, 14 runs (115 to 120 atoms): 34 to 228 s each on 16 vCPUs (AMD EPYC, AMD EPYC 9755, Intel Xeon, Intel Xeon 6975P-C).", "r²SCAN+rVV10 single point, with a search for lower electronic states, 17 runs (115 to 120 atoms): 46 to 279 s each on 16 vCPUs (AMD EPYC, Intel Xeon, Intel Xeon 6975P-C).", "search for the step's paths with the learned potential PET-MAD and D3(BJ) (120 atoms): 3,070 s on 16 vCPUs (AMD EPYC).", "starts for a second search with the learned potential PET-MAD and D3(BJ) (120 atoms): 262 s on 8 vCPUs (Intel Xeon).", "searches for saddles and their ends with a learned potential, and not DFT (120 atoms): 195 s on one shared H100.", "r²SCAN+rVV10 relaxation of a molecule in the DFT code, with the learned potential PET-MAD choosing the steps, 3 runs (2 to 3 atoms): 11 to 16 s each on 8 vCPUs (AMD EPYC).", "r²SCAN+rVV10 single point of a molecule in the DFT code, with a search for lower electronic states, 3 runs (2 to 3 atoms): 12 to 17 s each on 8 vCPUs (AMD EPYC).", "r²SCAN+rVV10 search for saddles and their ends in the DFT code, with the learned potential PET-MAD choosing the steps (120 atoms): 1,426 s on 16 vCPUs (Intel Xeon).", "search for the lowest product with the learned potential PET-MAD and D3(BJ), 2 runs (117 to 120 atoms): 320 to 378 s each on 16 vCPUs (AMD EPYC, Intel Xeon).", "first guesses at the step's saddles with the learned potential PET-MAD and D3(BJ) (117 atoms): 247 s on 16 vCPUs (Intel Xeon).", "relaxations with a learned potential, and not DFT (117 atoms): 67 s on one shared H100.", "checks of the proposed structures with the learned potential PET-MAD and D3(BJ) (117 atoms): 25 s on 8 vCPUs (Intel Xeon).", "rev-vdW-DF2 single point of a molecule in the DFT code, with a search for lower electronic states, 3 runs (2 to 3 atoms): 9 to 21 s each on 8 vCPUs (AMD EPYC, AMD EPYC 9755).", "RPBE single point of a molecule in the DFT code, with a search for lower electronic states, 3 runs (2 to 3 atoms): 6 to 14 s each on 8 vCPUs (AMD EPYC, AMD EPYC 9755).", "HSE06-D3(BJ) single point of a molecule in the DFT code, with a search for lower electronic states, 3 runs (2 to 3 atoms): 12 to 20 s each on 8 vCPUs (AMD EPYC, AMD EPYC 9755).", "ωB97M-V single point of a molecule in the DFT code, with a search for lower electronic states, 3 runs (2 to 3 atoms): 30 to 91 s each on 8 vCPUs (AMD EPYC, AMD EPYC 9755).", "rev-vdW-DF2 single point, with a search for lower electronic states (115 atoms): 144 s on 16 vCPUs (Intel Xeon).", "RPBE single point, with a search for lower electronic states (115 atoms): 50 s on 16 vCPUs (Intel Xeon).", "HSE06-D3(BJ) single point, with a search for lower electronic states (115 atoms): 303 s on 16 vCPUs (Intel Xeon).", "ωB97M-V single point, with a search for lower electronic states (115 atoms): 878 s on 16 vCPUs (Intel Xeon).", "rev-vdW-DF2 single points on 4 structures in the DFT code, with a search for lower electronic states (120 atoms): 404 s on 16 vCPUs (Intel Xeon).", "RPBE single points on 4 structures in the DFT code, with a search for lower electronic states (120 atoms): 247 s on 16 vCPUs (Intel Xeon).", "HSE06-D3(BJ) single points on 4 structures in the DFT code, with a search for lower electronic states (120 atoms): 1,754 s on 16 vCPUs (AMD EPYC 9755).", "ωB97M-V single points on 4 structures in the DFT code, with a search for lower electronic states (120 atoms): 3,218 s on 16 vCPUs (Intel Xeon).", "r²SCAN+rVV10 force constants by finite differences in the DFT code, 5 runs (115 to 120 atoms): 710 to 1,838 s each on 16 vCPUs (AMD EPYC, AMD EPYC 9755, Intel Xeon).", "r²SCAN+rVV10 force constants by finite differences in the DFT code, 3 runs (2 to 3 atoms): 25 to 79 s each on 8 vCPUs (AMD EPYC, AMD EPYC 9755).", "search for adsorbed complexes with the learned potential PET-MAD and D3(BJ), 2 runs (120 atoms): 1,270 to 1,298 s each on 16 vCPUs (AMD EPYC).", "single points of a molecule or a capped cluster in HSE06-D3(BJ), ωB97M-V, r²SCAN+rVV10, in a triple-zeta basis, in the DFT code, 8 runs (2 to 20 atoms): 3 to 48 s each on 8 vCPUs (AMD EPYC, AMD EPYC 9755, Intel Xeon).", "CCSD(T) of a molecule or a capped cluster in a triple-zeta basis, with MP2 in a quadruple-zeta one, in the DFT code, 5 runs (15 to 20 atoms): 44 to 99 s each on 16 vCPUs (AMD EPYC, AMD EPYC 9755, Intel Xeon).", "CCSD(T) of a molecule or a capped cluster in a triple-zeta basis, with MP2 in a quadruple-zeta one, in the DFT code, 3 runs (2 to 3 atoms): 4 to 10 s each on 8 vCPUs (AMD EPYC, Intel Xeon)."]}